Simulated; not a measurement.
{"formula": "LaPd4Zn8", "space_group": "I4/mmm", "property": "relaxed structure and formation energy", "method": {"name": "r²SCAN", "program": "dft", "known_error": "On alloys and other crystals with few anions or none in our tests, it missed measured formation enthalpies by 0.05 eV per atom and volumes by 1.5% on average. Its competing phases and elements may have used any of our builds. Put on one zero, their energies agreed within 0.13 meV per atom in nine of ten, but about one magnetic run in fifty ended in another state."}, "notes": ["A learned potential took the relaxation's first steps, and DFT finished it. No distortion of lower symmetry was looked for, except any that an order of spins or orbitals brings, so the crystal may be unstable against one.", "The hull is built from a list of measured and predicted phases of these elements, in the same method. Most of those were relaxed by a learned potential and then loosely by DFT, which in a few left the potential's cell as it was.", "In our tests the cohesive energies of 22 transition metals missed by 0.4 eV per atom on average, and a compound carries its elements' errors in proportion.", "The states at the Fermi level are averaged over about 0.1 eV.", "A label such as Zn1 counts that element's sites, in the structure's order.", "The formation energy is relative to double hcp La, fcc Pd (ferromagnetic in r²SCAN, unlike the real metal; the moments lower that metal by about 10 meV per Pd atom) and hcp Zn.", "Our list of phases has no other structure of this formula, so none was compared."], "values": {"formation_energy_eV_per_atom": -0.46, "energy_above_hull_meV_per_atom": 67, "cohesive_energy_eV_per_atom": 2.93, "band_gap_eV": 0.0, "states_at_fermi_level_per_eV_per_atom": 0.47, "unenhanced_sommerfeld_coefficient_mJ_per_K2_per_mol_of_atoms": 1.11, "density_g_per_cm3": 8.61, "volume_Å3_per_atom": 16.14, "magnetic_order": "none", "dimensions_of_bonding": 3, "is_polar": false, "nearest_neighbours_Å": {"Pd–Zn": 2.59, "Zn–Zn": 2.59, "La–Zn": 3.1}, "neighbours": {"La": "12 Zn (4 at 3.10 and 8 at 3.35 Å) and 8 Pd at 3.39 Å", "Pd": "8 Zn (4 at 2.59 and 4 at 2.74 Å), 2 Pd at 2.71 Å and 2 La at 3.39 Å [icosahedron]", "Zn1": "9 Zn at 2.59 to 3.27 Å, 4 Pd at 2.74 Å and 1 La at 3.10 Å", "Zn2": "4 Pd at 2.59 Å, 6 Zn (2 at 2.75, 2 at 2.79 and 2 at 2.94 Å) and 2 La at 3.35 Å [distorted icosahedron]"}, "lowest_mixture_of_other_formulas": [{"formula": "LaPd2Zn9", "space_group": "I4_1/amd", "share_of_atoms": 0.462, "formation_energy_eV_per_atom": -0.424, "structure_is_from": "Alexandria"}, {"formula": "PdZn", "space_group": "P4/mmm", "share_of_atoms": 0.308, "formation_energy_eV_per_atom": -0.596, "structure_is_from": "the Materials Project"}, {"formula": "LaPd2Zn3", "space_group": "P6/mmm", "share_of_atoms": 0.231, "formation_energy_eV_per_atom": -0.64, "structure_is_by_analogy": true}], "energy_above_that_mixture_meV_per_atom": 67}, "structure": {"cell": {"a": 8.802, "c": 5.418}, "sites": [["La", "2a", 0, 0, 0], ["Pd", "8f", 0.25, 0.25, 0.25], ["Zn", "8i", 0.3527, 0, 0], ["Zn", "8j", 0.276, 0.5, 0]], "relaxed_in": "r²SCAN", "before_relaxation": {"source": "a calculated one from the Alexandria database", "space_group": "I4/mmm", "cell": {"a": 8.888, "c": 5.487}, "sites": [["La", "2a", 0, 0, 0], ["Pd", "8f", 0.25, 0.25, 0.25], ["Zn", "8i", 0.3517, 0, 0], ["Zn", "8j", 0.2801, 0.5, 0]]}}, "notes_on_the_results": {"notes": ["No lower state came from starting with parallel spins."]}, "run_times": {"relaxation_and_ground_state": ["The learned potential PET-MAD, first guess at the structure, which DFT may not use (13 atoms): 12 s on 4 vCPUs (Intel Xeon).", "r²SCAN single point, 5 runs (13 atoms): from 12 s (45 k-points, spin-polarised) to 38 s (500 k-points) on 4 vCPUs (Intel Xeon), summing to 1.9 min.", "r²SCAN relaxation (13 atoms, 180 k-points, 4 steps): 11 s on 16 vCPUs (AMD EPYC).", "r²SCAN single point with band energies (13 atoms, 256 k-points, bands at 139 k-points): 12 s on 16 vCPUs (Intel Xeon).", "Together these used 15 vCPU-minutes."]}}